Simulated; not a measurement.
{"property": "XPS core-level shifts at a defect", "host": "β-Ga₂O₃", "formula": "Ga2O3", "space_group": "C2/m", "defect": "As on a site of Ga", "symbol": "As_Ga(+2)", "charge": 2, "series": ["Core-level shifts of the host's atoms around a guest on a site of Ga in β-Ga₂O₃"], "method": "Every value is calculated by DFT, and not measured, in the plane-wave PAW program VASP 6.6.1. The cell has 170 sites, on a lattice from r²SCAN in our DFT code, with one mean-value k-point, a cutoff of 410 eV, a finer grid for the density than usual and the PAW files As_GW, Ga_d_GW and O. The start is the lowest state of this charge in an earlier search of many sites, shapes and spins, in r²SCAN and HSE06. Its relaxation is in the meta-GGA r²SCAN, as a closed shell. That state's bonds, charges and core levels are used to choose at most three atoms, within 5.5 Å of the defect. On that structure, r²SCAN, the screened hybrid HSE06 and the GGA PBEsol give each one's binding energy as the difference of two total energies (ΔSCF), without and with a whole core hole. Its electron leaves the cell, the valence electrons relax, and the atoms and the other core electrons are held. The hole has no spin, and there is no spin–orbit coupling. Such an energy holds a constant of the PAW file, so only its shift is given, from a reference in the same supercell. Our own code aligns each cell with the perfect one by its far atoms' core levels, and takes out the potential of a charged defect's images, as Kumagai and Oba's point charges (Phys. Rev. B 89, 195205) in the crystal's calculated static permittivity. Bader charges are from critic2, with the smooth valence density summed in the whole density's basins, so they can differ from all-electron ones. The warm-ups start from neutral atoms' density, which in a charged cell draws a harmless warning from VASP's mixer (BRMIX).", "definitions": "A positive shift is to a higher binding energy. It's that between two peaks of one sample, with one Fermi level, in the limit of few defects. A defect that moves the Fermi level also moves all the peaks together, which isn't counted. A charged defect's own potential is counted, with no screening by free carriers or by a nearby defect of the other sign. The initial-state part is from the Kohn–Sham core level in the ground state, and the screening part is the rest, which is negative where the electrons screen the hole better than at the reference. The final state is the one that an SCF with a closed shell reached, and there are no satellites, widths or intensities. Few atoms lie beside a dilute defect, so a shift doesn't show that its peak could be seen. A small v is a vacancy.", "lab_check": "This method missed its lab check, whose mark was a mean miss of 25%. On 36 shifts of a host's atom with one or two known bonds changed, r²SCAN's mean miss was 0.63 eV, or 56% of the measured shifts' mean size (59% in HSE06 and 52% in PBEsol). Of the 34 that were measured at 0.3 eV or more, it gave 33 the right sign and 1 almost no shift, but it gave the smaller shift of Si–H in silicon the wrong sign. All are lines of O, C, Si, Ge or As, so no metal's line was checked, and none was measured at a lone defect in a bulk crystal. They are of the same bond at a surface, at an interface or in a film, where its strain, screening and charge differ. Our shift was too large in 13 of the 14 where our defect was charged (mostly O–H), and too small in 15 of the 22 where it was neutral. On 6 shifts between two forms of a guest, mostly in heavily doped or implanted samples, r²SCAN's mean miss was 2.55 eV (89%), with every sign right. Most of that miss is from two shifts in SiO₂ between forms of opposite charge, which it made about 2.5 times too large.", "known_error": "In our tests in r²SCAN, a cell about twice as large moved 35 shifts at 16 charged defects by a mean 0.02 eV (1.5% of their mean size) and at most 0.08, and 12 shifts at 6 neutral ones by a mean 0.04 eV (6%) and at most 0.15, at a deep defect in silicon. A cutoff of 600 eV with harder PAW files for the light elements moved 20 shifts by a mean 0.01 eV (0.7%). Like atoms' core levels in the perfect cells differ by up to 0.04 eV, and mostly by under 0.01, so a shift of under 0.1 eV means little. Searching 47 defects again, with three times the random moves, found a state that was over 0.1 eV lower at 5 of their 154 stable charges (3%), all in oxides.", "notes": ["As's own line isn't given, as this defect is the reference for As's other forms in this crystal."], "lines": [{"line": "O 1s", "atom": "O3", "which": "the O whose bonds the defect changes most, or one of several such, which is on or near a site of its own, 1.7 Å from the nearest part of the defect", "neighbours_in_r²SCAN": "1 As at 1.71 Å and 1 Ga at 2.12 Å", "Bader_charge_in_r²SCAN_e": -1.22, "against": "the line of O on the same kind of site in the perfect crystal", "shift_eV": {"r²SCAN": 1.83, "HSE06": 1.88, "PBEsol": 1.66}, "shift_from_the_mean_line_of_all_its_sites_eV": {"r²SCAN": 1.93, "HSE06": 1.98, "PBEsol": 1.77}, "agreement_between_methods": "The three methods agree on the sign. They span 0.22 eV, or 12% of their mean size.", "parts_in_r²SCAN_eV": {"initial_state": 1.77, "screening": 0.06}, "alignment_and_images_included_in_r²SCAN_eV": 0.6, "reference_sites_in_r²SCAN": [{"is_this_atom's": true, "share": 0.33, "neighbours": "4 Ga at 1.87 to 2.08 Å", "Bader_charge_e": -1.31, "shift_from_the_mean_eV": 0.1}, {"share": 0.33, "neighbours": "3 Ga at 1.84 to 1.94 Å", "Bader_charge_e": -1.3, "shift_from_the_mean_eV": 0.12}, {"share": 0.33, "neighbours": "3 Ga at 1.84 to 1.94 Å", "Bader_charge_e": -1.3, "shift_from_the_mean_eV": -0.22}]}, {"line": "O 1s", "atom": "O5", "which": "of the O at and around the defect, the one with the largest initial-state shift, which is on or near a site of its own, 1.7 Å from the nearest part of the defect", "neighbours_in_r²SCAN": "1 As at 1.71 Å and 2 Ga at 1.93 to 2.13 Å", "Bader_charge_in_r²SCAN_e": -1.21, "against": "the line of O on the same kind of site in the perfect crystal", "shift_eV": {"r²SCAN": 2.17, "HSE06": 2.22, "PBEsol": 2.01}, "shift_from_the_mean_line_of_all_its_sites_eV": {"r²SCAN": 2.29, "HSE06": 2.35, "PBEsol": 2.12}, "agreement_between_methods": "The three methods agree on the sign. They span 0.21 eV, or 10% of their mean size.", "parts_in_r²SCAN_eV": {"initial_state": 2.21, "screening": -0.04}, "alignment_and_images_included_in_r²SCAN_eV": 0.6, "reference_sites_in_r²SCAN": [{"share": 0.33, "neighbours": "4 Ga at 1.87 to 2.08 Å", "Bader_charge_e": -1.31, "shift_from_the_mean_eV": 0.1}, {"is_this_atom's": true, "share": 0.33, "neighbours": "3 Ga at 1.84 to 1.94 Å", "Bader_charge_e": -1.3, "shift_from_the_mean_eV": 0.12}, {"share": 0.33, "neighbours": "3 Ga at 1.84 to 1.94 Å", "Bader_charge_e": -1.3, "shift_from_the_mean_eV": -0.22}]}, {"line": "Ga 2p", "atom": "Ga6", "which": "of the Ga at and around the defect, the one with the largest initial-state shift, which is on or near a site of its own, 3.1 Å from the nearest part of the defect", "neighbours_in_r²SCAN": "4 O at 1.82 to 1.93 Å", "Bader_charge_in_r²SCAN_e": 1.92, "against": "the line of Ga on the same kind of site in the perfect crystal", "shift_eV": {"r²SCAN": 1.01, "HSE06": 1.03, "PBEsol": 0.97}, "shift_from_the_mean_line_of_all_its_sites_eV": {"r²SCAN": 1.06, "HSE06": 1.08, "PBEsol": 1.04}, "agreement_between_methods": "The three methods agree on the sign. They span 0.06 eV, or 6% of their mean size.", "parts_in_r²SCAN_eV": {"initial_state": 1.02, "screening": -0.01}, "alignment_and_images_included_in_r²SCAN_eV": 0.58, "reference_sites_in_r²SCAN": [{"is_this_atom's": true, "share": 0.5, "neighbours": "4 O at 1.84 to 1.87 Å", "Bader_charge_e": 1.91, "shift_from_the_mean_eV": 0.04}, {"share": 0.5, "neighbours": "6 O at 1.94 to 2.08 Å", "Bader_charge_e": 2.0, "shift_from_the_mean_eV": -0.04}]}], "structure_in_r²SCAN": {"shape": "One As lies on a 4-fold site of Ga, with 4 O at 1.70 to 1.71 Å. The site of Ga that holds As is of kind 1 of 2, which has 4 O at 1.84 to 1.87 Å in the perfect crystal.", "largest_force_eV_per_Å": 0.03, "triplet_above_the_closed_shell_at_this_structure_and_k_point_eV": 3.47, "nearest_and_most_shifted_atoms": {"columns": "atom, x, y and z (Å from the defect's middle), Bader charge (e), and initial-state shift (eV; Ga 2p and O 1s) from its own site in the perfect crystal, or for one of the defect's own atoms from its reference", "rows": ["As1 0.000 0.000 0.000 +2.69 –", "O2 0.476 0.001 1.628 -1.20 +2.16", "O3 1.229 -0.002 -1.185 -1.22 +1.77", "O4 -0.923 1.415 -0.266 -1.21 +2.21", "O5 -0.920 -1.415 -0.271 -1.21 +2.21", "Ga6 0.046 3.068 -0.004 +1.92 +1.02", "Ga7 0.052 -3.068 -0.015 +1.92 +1.01", "O8 2.845 1.503 0.511 -1.29 +0.60", "O9 2.848 -1.515 0.505 -1.29 +0.59", "O10 -3.240 -0.003 0.508 -1.29 +0.73", "Ga11 3.279 -0.005 -0.627 +2.00 +0.72", "Ga12 0.069 -1.579 2.983 +2.00 +0.85", "Ga13 0.073 1.584 2.993 +2.00 +0.85", "O14 -0.428 1.518 -3.006 -1.29 +0.66", "O15 -0.426 -1.530 -3.018 -1.29 +0.66", "O16 -2.757 -0.004 -2.031 -1.30 +0.71"]}, "primitive_cell_Å": ["0.0000 3.0398 0.0000", "-1.3888 0.0000 5.6410", "6.1283 -1.5199 0.0022"], "supercell_matrix": [[-2, -2, -1], [-4, 1, 0], [1, -1, -2]], "nearest_image_Å": 12.6}, "run_times": ["r²SCAN relaxation in VASP, with core levels and a triplet's single point (170 atoms): 2,351 s on 16 vCPUs (AMD EPYC).", "r²SCAN relaxation of the perfect cell in VASP, with core levels (170 atoms): 1,010 s on 16 vCPUs (AMD EPYC).", "r²SCAN single point in VASP, and its Bader charges in critic2, 2 runs (170 atoms): 614 to 641 s each on 16 vCPUs (AMD EPYC).", "r²SCAN single points without a core hole and with each, in VASP, from a semilocal warm-up, 3 runs (170 atoms): 1,037 to 2,180 s each on 16 vCPUs (AMD EPYC).", "HSE06 single point without a core hole, in VASP, from a semilocal warm-up, 2 runs (170 atoms): 2,408 to 2,622 s each on 16 vCPUs (AMD EPYC).", "HSE06 single point with a core hole, in VASP, from a semilocal warm-up, 8 runs (170 atoms): 2,048 to 3,639 s each on 16 vCPUs (AMD EPYC, Intel Xeon).", "PBEsol single points without a core hole and with each, in VASP, from a semilocal warm-up, 3 runs (170 atoms): 679 to 742 s each on 16 vCPUs (AMD EPYC, Intel Xeon).", "PBEsol single point without a core hole, in VASP, from a semilocal warm-up (170 atoms): 371 s on 16 vCPUs (AMD EPYC)."]}